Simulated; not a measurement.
{"formula": "Nb3PtN", "space_group": "Cmcm", "property": "relaxed structure and formation energy", "method": {"name": "r²SCAN", "program": "dft", "known_error": "On compounds other than oxides and halides in our tests, it missed measured formation enthalpies by 0.06 eV per atom and volumes by 1.6% on average. Its competing phases and elements may have used any of our builds. Put on one zero, their energies agreed within 0.13 meV per atom in nine of ten, but about one magnetic run in fifty ended in another state."}, "notes": ["A learned potential took the relaxation's first steps, and DFT finished it. No distortion of lower symmetry was looked for, except any that an order of spins or orbitals brings, so the crystal may be unstable against one.", "The values with spin–orbit coupling rest on a further run, with no atom moved. All the others leave it out.", "The hull is built from a list of measured and predicted phases of these elements, in the same method. Most of those were relaxed by a learned potential and then loosely by DFT, which in a few left the potential's cell as it was.", "In our tests the cohesive energies of 22 transition metals missed by 0.4 eV per atom on average, and a compound carries its elements' errors in proportion.", "The states at the Fermi level are averaged over about 0.1 eV.", "A label such as Nb1 counts that element's sites, in the structure's order.", "The formation energy is relative to bcc Nb, fcc Pt and N₂ molecules.", "Our list of phases has no other structure of this formula, so none was compared."], "caution": "Some of these results are doubtful; see the notes after them.", "values": {"formation_energy_eV_per_atom": -0.841, "energy_above_hull_meV_per_atom": 74, "cohesive_energy_eV_per_atom": 6.79, "band_gap_eV": 0.0, "states_at_fermi_level_per_eV_per_atom": 0.71, "unenhanced_sommerfeld_coefficient_mJ_per_K2_per_mol_of_atoms": 1.67, "density_g_per_cm3": 10.87, "volume_Å3_per_atom": 14.91, "magnetic_order": "none", "formation_energy_with_spin_orbit_eV_per_atom": -0.843, "band_gap_with_spin_orbit_eV": 0.0, "states_at_fermi_level_with_spin_orbit_per_eV_per_atom": 0.69, "dimensions_of_bonding": 3, "is_polar": false, "nearest_neighbours_Å": {"Nb–N": 2.15, "Nb–Pt": 2.74}, "neighbours": {"Nb1": "2 N at 2.18 Å (159° apart), 3 Pt (2 at 2.79 and 1 at 3.13 Å) and 10 Nb (4 at 2.98, 4 at 3.15 and 2 at 3.21 Å)", "Nb2": "2 N at 2.15 Å (96° apart), 3 Pt (2 at 2.74 and 1 at 2.84 Å) and 9 Nb at 2.88 to 3.21 Å", "Pt": "9 Nb at 2.74 to 3.13 Å and 2 Pt at 3.21 Å", "N": "6 Nb (4 at 2.15 and 2 at 2.18 Å) [NNb₆ octahedron, angles 84 to 96°]"}, "lowest_mixture_of_other_formulas": [{"formula": "Nb2N", "space_group": "P-31m", "share_of_atoms": 0.6, "formation_energy_eV_per_atom": -1.052, "structure_is_from": "the Materials Project"}, {"formula": "NbPt", "space_group": "P4/mmm", "share_of_atoms": 0.4, "formation_energy_eV_per_atom": -0.71, "structure_is_by_analogy": true}], "energy_above_that_mixture_meV_per_atom": 74}, "structure": {"cell": {"a": 3.206, "b": 10.834, "c": 8.584}, "sites": [["Nb", "4c", 0, 0.0372, 0.25], ["Nb", "8f", 0, 0.3719, 0.044], ["Pt", "4c", 0, 0.7481, 0.25], ["N", "4a", 0, 0, 0]], "relaxed_in": "r²SCAN", "before_relaxation": {"source": "a calculated one from the Alexandria database", "space_group": "Cmcm", "cell": {"a": 3.212, "b": 10.918, "c": 8.675}, "sites": [["Nb", "4c", 0, 0.0359, 0.25], ["Nb", "8f", 0, 0.3712, 0.0427], ["Pt", "4c", 0, 0.748, 0.25], ["N", "4a", 0, 0, 0]]}}, "notes_on_the_results": {"notes": ["In a separate calculation of its elastic constants at 0 K, a strain lowered the structure's energy, so it came out mechanically unstable. These values are for it undistorted.", "No lower state came from starting with parallel or opposed spins."]}, "run_times": {"relaxation_and_ground_state": ["The learned potential PET-MAD, first guess at the structure, which DFT may not use (10 atoms): 19 s on 4 vCPUs (Intel Xeon).", "r²SCAN single point, 9 runs (10 atoms): from 9 s (288 k-points, light settings) to 35 s (288 k-points, spin-polarised, light settings) on 4 vCPUs, summing to 3.4 min.", "r²SCAN single point, 3 runs (spin-polarised, light settings): from 10 s (10 atoms, 288 k-points) to 15 s (20 atoms, 144 k-points) on 16 vCPUs (AMD EPYC), summing to 38 s.", "r²SCAN relaxation, 2 runs (10 atoms): 8 s (288 k-points, 6 steps) and 10 s (600 k-points, 5 steps) on 16 vCPUs (AMD EPYC).", "r²SCAN single point with band energies (10 atoms, 288 k-points, bands at 274 k-points): 10 s on 16 vCPUs (AMD EPYC).", "r²SCAN single point with density of states (10 atoms, 144 k-points, 1,152-point k-mesh for the density of states): 8 s on 16 vCPUs (AMD EPYC).", "r²SCAN+SOC single point with density of states (10 atoms, 144 k-points, 1,152-point k-mesh for the density of states): 20 s on 16 vCPUs (AMD EPYC).", "Together these used 40 vCPU-minutes."]}}